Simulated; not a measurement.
{"material": "amorphous SiO₂/largely crystalline HfO₂ with an oxide layer of 50% Li and 50% Sr", "family": "dipole layers between amorphous silica and largely crystalline hafnia", "design": {"dopant": "Sr", "codopant": "Li", "share": 50}, "added_cations_1e14_per_cm2": {"Li": 3.63, "Sr": 3.63}, "method": "Learned potentials made this structure. NEP89 quenched the two films, and PET-MAD relaxed them, and then, with every mass set to 25 u, melted the middle of the stack at 5000 K, held it at 3200 K for 4.5 ps, cooled it to 1400 K in 9 ps and then to 100 K, and relaxed it. r²SCAN at 500 eV (PAW, Γ point, dipole correction) then relaxed it for up to 12 steps, towards 0.12 eV/Å. Atoms tagged 0 stayed where the potentials put them, and those tagged 2 moved as one body. The undoped stacks' and crystalline oxides' values were calculated beforehand in the DFT code, with the same PAW files. A threshold shift is the vacuum step of a blank, which is the same stack with a layer of HfO₂, less this stack's.", "check_against_measurements": "This method missed its check: for six elements, differences between mean shifts were 0.32 V off, where 0.25 was allowed and predicting no change gives 0.44. That supports a large change's direction, and not its size. The other quantities are unchecked. No measured shift was compared for Li. Measured with Sr alone, in other stacks: the most negative of five caps of unknown dose (Kirsch et al., Applied Physics Letters, 2008), whose shifts were 0.25 to 0.6 V in size (Sivasubramani et al., VLSI Symposium 2007).", "limits": "There is no silicon channel, gate metal or fixed charge, and the layer was put at the interface by hand. The potentials have no explicit long-range electrostatics. PET-MAD's energies favour large dipoles more than r²SCAN's do, so it probably exaggerates differences between layers. The slab's free faces can set its gap. The melt's height is fixed by an assumed volume for each oxide, which the added thickness mostly repeats.", "note": "This is one small glass. Its step scatters from glass to glass by 0.6 to 1.2 V, depending on the layer, so only the mean of many is a prediction. A state's shares are as the DFT code divides it among the atoms, and another division would give other shares.", "zero_of_the_shifts": "The blank only adds HfO₂ to HfO₂, which should shift nothing, yet its vacuum step lies 0.26 ± 0.05 V from that of the stack with no layer, for an unknown cause. So the zero of these shifts is unsure by about that much, and those from the blank were mostly more negative than the measured ones.", "threshold_shift_of_all_cells_V": {"mean": -0.884, "standard_error": 0.082, "cells": 128, "mean_from_the_stack_with_no_layer": -0.619}, "r2SCAN": {"vacuum_step_hafnia_less_silica_eV": -0.181, "slab_gap_eV": 3.895, "highest_filled_state_shares": {"O": 0.92, "Si": 0.0, "Hf": 0.04, "Li": 0.03, "Sr": 0.0}, "lowest_empty_state_shares": {"O": 0.65, "Si": 0.23, "Hf": 0.01, "Li": 0.07, "Sr": 0.04}, "threshold_shift_V": -1.344, "largest_force_left_eV_per_angstrom": 0.095, "dopants": {"Li": {"effective_coordination_number": 2.5, "oxygen_bond_angstrom": 1.893, "share_of_its_oxygens_on_Si": 0.7, "share_of_its_oxygens_on_Hf": 0.3}, "Sr": {"effective_coordination_number": 6.14, "oxygen_bond_angstrom": 2.573, "share_of_its_oxygens_on_Si": 0.74, "share_of_its_oxygens_on_Hf": 0.57}}, "Si_O_Si_bridges": 42, "oxygens_on_one_Si": 13, "O_O_bonds": 0}, "structure_from_the_learned_potentials": {"cell_angstrom": [10.5, 10.5, 28.0], "elements": "O Si Si O O O Si O O O O Si O Si Si O Si Si O O O Si Si O O O O O O O O O Si O O O Si Si O O O Si O O O O Si O Si O Si O O O O Si O O Si Si O O Si Si O O Si O Si O O O Hf O O Hf O O Hf O O O Hf Hf Hf O O Hf O O Hf O O Hf O O O Hf O O O O O O Hf Hf O O O O O O O O O O O Hf Hf O O O O O O Hf Hf O O Hf O O Hf Hf Hf O O O O Hf O Hf Hf Hf O Li Sr O Li Sr O O Sr Sr Li O Li O", "tags": "11011110011110101111101110110111100101000000001100000110011111001001000012212211222112212211122211111112211121121222122111212212221122222111122111111111111111", "positions_angstrom": [[1.216, 2.467, 9.615], [1.816, 8.078, 9.222], [0.545, 3.571, 8.666], [0.29, 2.016, 15.444], [0.228, 4.773, 9.802], [7.674, 5.062, 12.124], [4.581, 2.459, 11.357], [4.433, 6.752, 5.079], [5.133, 9.379, 5.575], [8.492, 9.27, 10.216], [4.864, 5.487, 9.321], [10.116, 6.208, 10.274], [7.352, 1.11, 14.265], [8.955, 9.348, 6.715], [2.321, 8.95, 15.316], [5.259, 4.156, 5.135], [8.463, 6.728, 12.663], [7.156, 8.996, 11.113], [7.122, 10.162, 12.311], [4.841, 1.464, 10.031], [0.298, 2.942, 12.109], [8.358, 6.497, 7.969], [6.754, 1.217, 12.795], [7.545, 2.418, 11.951], [3.126, 2.968, 11.585], [4.256, 7.725, 7.516], [8.739, 6.467, 9.507], [9.86, 6.264, 11.854], [6.817, 6.023, 7.892], [5.156, 1.497, 12.594], [8.999, 8.305, 13.046], [7.116, 7.488, 11.742], [5.868, 0.397, 9.285], [9.848, 2.943, 7.691], [9.446, 10.3, 7.929], [2.185, 6.287, 17.123], [4.066, 5.213, 5.513], [0.55, 1.754, 11.061], [5.896, 3.523, 7.545], [5.955, 1.586, 5.62], [10.474, 4.151, 5.402], [6.244, 3.152, 5.999], [1.408, 8.662, 7.752], [2.59, 8.597, 5.512], [10.284, 9.016, 5.79], [8.441, 7.936, 7.289], [7.082, 3.87, 11.268], [9.758, 1.036, 10.351], [6.064, 0.06, 6.233], [7.864, 3.404, 5.812], [1.165, 8.214, 6.219], [2.559, 4.74, 5.065], [1.379, 4.453, 7.568], [7.397, 0.948, 9.262], [1.59, 0.676, 11.595], [1.242, 4.994, 6.017], [0.971, 6.608, 6.048], [2.531, 6.602, 9.101], [0.217, 0.448, 14.96], [8.826, 0.162, 9.402], [5.904, 9.482, 10.14], [7.197, 4.06, 9.664], [9.262, 3.897, 6.477], [3.867, 6.323, 8.306], [2.546, 9.07, 10.17], [5.434, 0.229, 7.733], [4.122, 8.143, 5.918], [0.47, 7.553, 10.004], [6.134, 4.733, 8.606], [9.126, 5.378, 7.119], [7.634, 10.082, 6.076], [3.843, 5.244, 7.112], [5.636, 10.31, 18.821], [5.519, 7.759, 21.118], [5.518, 10.482, 20.925], [7.084, 2.547, 17.47], [9.018, 7.758, 21.117], [7.27, 5.272, 22.88], [0.451, 2.338, 17.577], [7.485, 4.024, 18.774], [9.021, 10.482, 20.925], [0.268, 2.831, 22.93], [9.018, 3.979, 22.506], [8.947, 10.45, 18.797], [8.29, 9.688, 14.312], [3.767, 5.273, 22.88], [9.016, 2.508, 21.117], [2.0, 10.15, 18.719], [3.768, 8.081, 22.932], [7.268, 2.831, 22.935], [8.926, 5.443, 18.754], [7.258, 3.652, 15.883], [5.723, 5.622, 14.404], [9.02, 9.228, 22.508], [0.269, 8.08, 22.931], [0.269, 0.023, 22.882], [0.235, 6.426, 19.27], [1.832, 5.23, 18.736], [3.978, 9.008, 18.594], [7.356, 9.353, 18.404], [10.431, 4.192, 18.07], [7.216, 8.375, 15.244], [9.742, 9.943, 15.821], [0.267, 5.273, 22.88], [2.019, 3.978, 22.506], [3.763, 7.515, 17.239], [3.863, 2.748, 15.475], [2.02, 8.922, 16.953], [7.268, 0.021, 22.882], [5.591, 1.047, 17.222], [8.565, 6.183, 16.981], [9.02, 5.232, 20.922], [8.967, 1.591, 17.492], [2.019, 10.481, 20.925], [5.519, 5.233, 20.924], [5.519, 2.508, 21.119], [3.774, 6.146, 19.192], [5.519, 3.979, 22.507], [7.268, 6.644, 21.406], [5.164, 3.57, 17.95], [0.378, 1.275, 19.285], [2.291, 3.414, 18.063], [2.019, 2.507, 21.117], [5.518, 6.472, 17.154], [3.768, 2.832, 22.932], [3.768, 1.392, 21.408], [7.023, 6.417, 15.58], [7.269, 8.08, 22.934], [2.018, 5.232, 20.923], [2.019, 9.228, 22.507], [0.106, 9.332, 18.653], [1.332, 8.002, 14.51], [0.268, 6.643, 21.405], [5.519, 9.229, 22.508], [0.267, 1.392, 21.407], [2.018, 7.759, 21.115], [3.768, 0.022, 22.883], [7.242, 6.502, 19.368], [7.181, 1.228, 19.349], [3.795, 2.208, 17.32], [2.032, 1.006, 17.263], [7.268, 1.393, 21.408], [3.768, 6.644, 21.406], [5.696, 5.293, 18.824], [9.994, 0.318, 13.526], [5.345, 3.97, 15.203], [8.912, 3.475, 14.066], [5.471, 3.82, 11.465], [1.634, 3.976, 11.154], [2.426, 2.14, 13.72], [1.824, 10.47, 14.778], [3.862, 8.469, 15.418], [0.799, 8.94, 12.275], [10.465, 7.63, 16.641], [5.732, 5.81, 12.639], [3.776, 1.037, 19.256], [2.816, 0.322, 10.264], [8.521, 6.088, 14.166]]}, "structure_after_r2SCAN": {"cell_angstrom": [10.5, 10.5, 28.0], "elements": "O Si Si O O O Si O O O O Si O Si Si O Si Si O O O Si Si O O O O O O O O O Si O O O Si Si O O O Si O O O O Si O Si O Si O O O O Si O O Si Si O O Si Si O O Si O Si O O O Hf O O Hf O O Hf O O O Hf Hf Hf O O Hf O O Hf O O Hf O O O Hf O O O O O O Hf Hf O O O O O O O O O O O Hf Hf O O O O O O Hf Hf O O Hf O O Hf Hf Hf O O O O Hf O Hf Hf Hf O Li Sr O Li Sr O O Sr Sr Li O Li O", "tags": "11011110011110101111101110110111100101000000001100000110011111001001000012212211222112212211122211111112211121121222122111212212221122222111122111111111111111", "positions_angstrom": [[1.218, 2.475, 9.608], [1.807, 8.081, 9.228], [0.545, 3.571, 8.666], [0.14, 2.14, 15.383], [0.2, 4.782, 9.788], [7.634, 5.093, 12.087], [4.552, 2.498, 11.321], [4.433, 6.752, 5.079], [5.133, 9.379, 5.575], [8.483, 9.304, 10.224], [4.868, 5.496, 9.313], [10.091, 6.215, 10.283], [7.251, 1.159, 14.268], [8.955, 9.348, 6.715], [2.169, 9.066, 15.306], [5.259, 4.156, 5.135], [8.41, 6.772, 12.654], [7.136, 9.031, 11.106], [7.076, 10.201, 12.298], [4.843, 1.505, 9.995], [0.269, 2.992, 12.072], [8.358, 6.497, 7.969], [6.696, 1.252, 12.783], [7.507, 2.435, 11.937], [3.092, 2.993, 11.518], [4.256, 7.725, 7.516], [8.721, 6.481, 9.508], [9.816, 6.294, 11.859], [6.817, 6.023, 7.892], [5.108, 1.535, 12.558], [8.936, 8.348, 13.034], [7.078, 7.518, 11.711], [5.866, 0.425, 9.278], [9.848, 2.943, 7.691], [9.446, 10.3, 7.929], [2.016, 6.432, 17.081], [4.066, 5.213, 5.513], [0.534, 1.785, 11.051], [5.896, 3.523, 7.545], [5.955, 1.586, 5.62], [10.474, 4.151, 5.402], [6.244, 3.152, 5.999], [1.408, 8.662, 7.752], [2.59, 8.597, 5.512], [10.284, 9.016, 5.79], [8.441, 7.936, 7.289], [7.061, 3.886, 11.251], [9.751, 1.064, 10.33], [6.064, 0.06, 6.233], [7.864, 3.404, 5.812], [1.165, 8.214, 6.219], [2.559, 4.74, 5.065], [1.379, 4.453, 7.568], [7.396, 0.968, 9.236], [1.561, 0.708, 11.605], [1.242, 4.994, 6.017], [0.971, 6.608, 6.048], [2.535, 6.611, 9.1], [0.087, 0.565, 14.915], [8.821, 0.182, 9.394], [5.894, 9.513, 10.126], [7.202, 4.055, 9.646], [9.262, 3.897, 6.477], [3.867, 6.323, 8.306], [2.529, 9.088, 10.165], [5.434, 0.229, 7.733], [4.122, 8.143, 5.918], [0.465, 7.543, 10.0], [6.134, 4.733, 8.606], [9.126, 5.378, 7.119], [7.634, 10.082, 6.076], [3.843, 5.244, 7.112], [5.469, 10.486, 18.784], [5.334, 7.94, 21.075], [5.333, 10.663, 20.882], [6.9, 2.709, 17.428], [8.834, 7.939, 21.074], [7.086, 5.453, 22.836], [0.283, 2.502, 17.536], [7.301, 4.189, 18.726], [8.836, 10.663, 20.882], [0.083, 3.012, 22.886], [8.834, 4.16, 22.463], [8.775, 10.641, 18.757], [8.191, 9.743, 14.285], [3.583, 5.454, 22.837], [8.832, 2.689, 21.074], [1.847, 10.322, 18.687], [3.583, 8.262, 22.889], [7.084, 3.012, 22.892], [8.752, 5.591, 18.722], [7.084, 3.82, 15.833], [5.572, 5.725, 14.314], [8.835, 9.409, 22.465], [0.084, 8.262, 22.888], [0.085, 0.204, 22.839], [0.052, 6.604, 19.215], [1.647, 5.393, 18.699], [3.825, 9.183, 18.559], [7.187, 9.543, 18.358], [10.269, 4.358, 18.026], [7.114, 8.423, 15.176], [9.613, 10.071, 15.791], [0.083, 5.454, 22.837], [1.835, 4.159, 22.463], [3.605, 7.647, 17.237], [3.69, 2.908, 15.444], [1.869, 9.065, 16.939], [7.084, 0.202, 22.839], [5.413, 1.217, 17.182], [8.411, 6.309, 16.941], [8.836, 5.413, 20.879], [8.79, 1.766, 17.433], [1.835, 10.662, 20.882], [5.335, 5.414, 20.88], [5.335, 2.689, 21.076], [3.595, 6.336, 19.143], [5.335, 4.16, 22.464], [7.084, 6.825, 21.363], [4.989, 3.733, 17.916], [0.184, 1.471, 19.243], [2.113, 3.58, 18.026], [1.835, 2.688, 21.074], [5.348, 6.591, 17.086], [3.584, 3.013, 22.889], [3.584, 1.573, 21.365], [6.865, 6.469, 15.532], [7.085, 8.261, 22.89], [1.833, 5.413, 20.88], [1.834, 9.409, 22.464], [-0.062, 9.532, 18.615], [1.172, 8.114, 14.512], [0.083, 6.824, 21.362], [5.335, 9.41, 22.465], [0.083, 1.574, 21.364], [1.834, 7.94, 21.072], [3.584, 0.203, 22.84], [7.064, 6.667, 19.317], [7.0, 1.414, 19.299], [3.621, 2.377, 17.292], [1.857, 1.164, 17.223], [7.083, 1.574, 21.365], [3.584, 6.825, 21.362], [5.527, 5.452, 18.789], [9.889, 0.396, 13.471], [5.162, 4.087, 15.127], [8.804, 3.558, 14.078], [5.448, 3.852, 11.424], [1.608, 4.032, 11.148], [2.328, 2.237, 13.689], [1.693, 10.585, 14.758], [3.708, 8.576, 15.395], [0.708, 9.004, 12.27], [10.306, 7.775, 16.668], [5.681, 5.859, 12.55], [3.596, 1.214, 19.21], [2.812, 0.33, 10.314], [8.406, 6.126, 14.148]]}, "run_times": ["melt and quench of 2 cells with the learned potential PET-MAD, 64 runs (158 atoms): 2,682 to 5,552 s each on 4 vCPUs (AMD EPYC, Intel Xeon).", "r²SCAN relaxation, 128 runs (158 atoms): 75 to 1,528 s each on 16 vCPUs (AMD EPYC, Intel Xeon).", "HSE06 single point, 4 runs (158 atoms): 374 to 922 s each on 16 vCPUs (AMD EPYC, Intel Xeon)."]}